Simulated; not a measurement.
{"formula": "BaCa3Mg2", "space_group": "P4/mmm", "property": "magnetic moments under pressure", "method": {"name": "r²SCAN, from cells of slightly less and more volume with the shape and atoms relaxed, at 0 K", "program": "dft", "known_error": "In our tests of r²SCAN on three strongly magnetic metals, the net moment's fall with pressure was within 12% of the measured one in two of them, but three times too small in YFe₂, and in 29 crystals whose d ln m/d ln V was 1 or more, another meta-GGA found no magnetic order in half, and typically differed by a factor of two in the rest."}, "caution": "The crystal's structure or ground state is in some doubt; see the notes after the results.", "values": {"log_moment_slope_with_log_volume": 1.03, "hydrostatic_bulk_modulus_GPa": 18.4}, "structure": {"cell": {"a": 4.017, "c": 14.372}, "sites": [["Ba", "1a", 0, 0, 0], ["Ca", "1d", 0.5, 0.5, 0.5], ["Ca", "2h", 0.5, 0.5, 0.2265], ["Mg", "2g", 0, 0, 0.3642]], "relaxed_in": "r²SCAN", "starting_structure": "a calculated one from the Alexandria database"}, "ground_state": {"method": "r²SCAN", "program": "dft", "energy_above_hull_meV_per_atom": 33, "magnetic_order": "antiferromagnetic"}, "notes_on_the_results": {"notes": ["With 2% less and more volume (steps of 0.02 in ln V), and the shape and atoms relaxed, in the same magnetic order, the pressure changes by +0.38 and −0.35 GPa, which is a bulk modulus of 18.4 GPa. Each 1% of volume changes a by 0.36% and c by 0.27%.", "The integral of the spin density's size, which is 0.16 μB per atom, changes by −1.93% when squeezed and by +2.19% when stretched, so d ln m/d ln V is 1.03.", "The remaining notes are on the crystal's structure and ground state.", "Only some starts reach its moments, and DFT often gives such a metal moments that the real one lacks, so this one's may not be real."]}, "run_times": {"this_property": ["r²SCAN relaxation in a fixed cell, 6 runs (12 atoms, 192 k-points, spin-polarised): from 41 s to 2.2 min (both of those: 3 steps) on 16 vCPUs, summing to 7.2 min."]}}